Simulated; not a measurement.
{"formula": "MgFe2O4", "space_group": "Imma", "property": "the elastic constants, and the bulk, shear and Young's moduli, in HSE06+D3", "method": {"name": "small strains in HSE06, starting from the crystal as relaxed in HSE06+D3", "program": "dft", "run_in": "HSE06+D3", "as_run": ["The DFT code strained the relaxed crystal in HSE06+D3. Its stresses aren't corrected for its coarse k-mesh, since r²SCAN may not hold this insulator's state."], "by_quantity": ["elastic constant C₁₁, elastic constant C₁₂, elastic constant C₁₃, elastic constant C₃₃, elastic constant C₄₄, elastic constant C₆₆: HSE06+D3; in the model cell's axes, which needn't be the real crystal's"], "in_general": "The crystal is relaxed in HSE06, with D3 dispersion if its ground state is in HSE06+D3 or has layers, chains or molecules, and strained slightly along each independent direction, in its magnetic order. Each cell's atoms are relaxed on a coarse k-mesh, and r²SCAN's change of stress on a fine one corrects for that, except in magnetic, correlated or nearly gapless insulators. The moduli are Hill's means at 0 K. The DFT code relaxes the crystal and each strained cell's atoms, and gives the stresses. Our own scripts combine them and fit the constants.", "caveats": ["The real crystal is a cubic spinel that is mostly inverse, with Mg and Fe mixed on the octahedral sites. This is an ordered model of the wholly inverse one, in Imma, whose a and b axes lie at 45° to the cube's."]}, "notes": ["The DFT code strained the relaxed crystal in HSE06+D3. Its stresses aren't corrected for its coarse k-mesh, since r²SCAN may not hold this insulator's state."], "caution": "Some of these results are doubtful; see the notes after them.", "structure": {"cell": {"a": 5.875, "b": 5.877, "c": 8.292}, "sites": [["Mg", "4a", 0, 0, 0], ["Fe", "4c", 0.25, 0.25, 0.25], ["Fe", "4e", 0, 0.25, 0.6196], ["O", "8h", 0, 0.0131, 0.2486], ["O", "8i", 0.2413, 0.25, 0.0117]], "relaxed_in": "HSE06+D3", "starting_structure": "a guess, made by putting its elements into the structure of NiFe2O4 from the Materials Project"}, "values": {"bulk_modulus_in_HSE06+D3_in_GPa": 194, "shear_modulus_in_HSE06+D3_in_GPa": 87, "Young's_modulus_in_HSE06+D3_in_GPa": 226}, "notes_on_the_results": {"notes": ["Elastic constants in GPa (atoms relaxed under strains of about 1%, x along a and y in the plane of a and b): C₁₁ = 325, C₁₂ = 111, C₁₃ = 146, C₂₂ = 315, C₂₃ = 155, C₃₃ = 282, C₄₄ = 104, C₅₅ = 106, C₆₆ = 64.8.", "A polycrystal, by Hill's mean: bulk modulus 194 GPa, shear modulus 86.6 GPa, Young's modulus 226 GPa, Poisson's ratio 0.31."], "on_the_method": {"caveats": ["D3's coefficients change steeply with this crystal's size, which may have given it a false cell, energy, modulus or magnetic order."]}}, "run_times": {"this_calculation": ["HSE06+D3 relaxation in a fixed cell for the elastic constants, 7 runs (14 atoms, 4×4×4 k-mesh, spin-polarised): from 44 s (5 steps) to 2.2 min (2 steps) on 16 vCPUs, summing to 7.5 min."]}}